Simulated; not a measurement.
{"material": "A free film of polar orthorhombic (Pca2₁) ZrO2 with (001) faces, 6 layers of cations thick, at its crystal's own lattice, with 1 × (O²⁻ added on the polarisation's positive face and O²⁻ taken off on its negative one) in the cell", "series": ["A free film of polar orthorhombic (Pca2₁) ZrO2 with (001) faces, 6 layers of cations thick, at its crystal's own lattice. What changes is what cancels the polarisation's bound charge.", "A free film of a compound in the phase polar orthorhombic (Pca2₁) with (001) faces, 6 layers of cations thick, at its crystal's own lattice, with 1 × (O²⁻ added on the polarisation's positive face and O²⁻ taken off on its negative one) in the cell. What changes is the compound."], "method": "Plane-wave PAW DFT in VASP 6.6.1, with static nuclei and a 600 eV cutoff, on a neutral periodic film of Zr12O24 with 14 Å of vacuum and a dipole correction. It was cut from the crystal's r²SCAN+rVV10 structure (indexed on a cell of 5.273, 5.062 and 5.085 Å at 90.0°, 90.0° and 90.0°), with a face of 5.062 × 5.273 Å at 90.0°. Energies are on a 2×2 k-mesh that is shifted off Γ. Levels are on a 2×2 one with Γ, which can miss a band's edge, and so are HSE06's energies, as differences from r²SCAN+rVV10's. One-shot HSE06 is HSE06's energy and levels on r²SCAN+rVV10's orbitals, without self-consistency. There is no vibrational energy, substrate or electrode. The learned potential PET-MAD, with an electrostatic term of ours, relaxed 738 arrangements of a face on 1 cut of the crystal, with the inside held, and then 30 whole films. It also relaxed 1 start made from the forms that like films take at another thickness or strain, in a smaller cell or in a like compound. This film comes from such a start. With steps from PET-MAD, r²SCAN+rVV10 relaxed 3 structures, and this is the lowest. The others ended +0.63 and +1.07 eV from it. One that only DFT keeps may have little or no barrier against leaving its phase. No larger cell was searched, and no other phase unless this film or a like one fell into it. Every atom was free, with no symmetry. The other functionals' values are single points on that structure and on its crystal's. By our own marks, a film keeps its phase if at most a twentieth of its middle layers' bonds break, as few are new, and as vectors they lie within 0.35 Å of the crystal's on average. A bond that moves by over 1.2 Å counts as broken.", "known_errors": ["We have no measured energy for this sort of ending.", "The crystals' ionisation energies in HSE06, one-shot or self-consistent, against 9 from photoemission on oxides and GaN: 7% off on average (our mark is 10%), and 3 are too large in size; the changes between them are 71% off (mark 50%), and 24 of 27 go the right way. This missed our marks.", "A search with twice the effort, from another seed, found a lower form, by over 0.02 J/m², in 3 of 34 films with an ending or moved ions that keep their phase. The largest gain was 0.09 J/m², or 8% of their mean surface energy.", "The records give the forms so found, but a film with no such start may have missed as much.", "In PBEsol, Quantum ESPRESSO's energies for each area differ from VASP's by 1.1% on average, in 82 of our bare films.", "On average over the 319 of our bare ZrO2 films that had both, one-shot HSE06 differs from self-consistent HSE06 by 0.2% in the energy for each area, +0.05 eV (+0.6%) in the ionisation energy and +0.12 eV (+2.4%) in the gap."], "doubts": ["Some of these results are doubtful; see the notes after them."], "thickness_at_the_crystal's_density_nm": 1.53, "r²SCAN+rVV10_phase": "Of the 42 bonds that its middle has as cut, it has broken 6, and it has made 3 new. As vectors they lie 0.58 Å from the crystal's. The coordination there is 6.5. So it has left its phase, as it was cut. Of the compound's crystals that we calculated, each turned and strained to fit, the nearest to its middle is monoclinic (P2₁/c), with the atoms a root-mean-square 0.10 Å off, and the next is non-polar orthorhombic (Pbcn), at 0.34 Å.", "energies": {"about": "The film's energy over that of its crystal, for the area of its two faces, so it's their mean.", "excess_energy_J_per_m2": {"r²SCAN+rVV10": 1.722, "r²SCAN": 1.426, "PBEsol": 1.373, "LDA": 1.697, "one-shot HSE06": 1.276, "HSE06": 1.276, "spread_as_percent_of_the_main_value": 26}, "the_compound's_usual_phase": "monoclinic (P2₁/c)", "the_film's_energy_over_that_phase's_crystal_meV_per_cation": {"r²SCAN+rVV10": 512.9, "r²SCAN": 446.0, "PBEsol": 433.6, "LDA": 511.2, "one-shot HSE06": 416.8, "HSE06": 416.9}, "its_own_crystal's_part_of_that_meV_per_cation": {"r²SCAN+rVV10": 34.8, "r²SCAN": 50.0, "PBEsol": 52.3, "LDA": 40.1, "one-shot HSE06": 62.4, "HSE06": 62.7}, "energy_of_the_change_from_the_bare_film_eV": {"for": "each pair of charges", "r²SCAN+rVV10": 0.0, "r²SCAN": 0.0, "PBEsol": 0.0, "LDA": -0.002, "one-shot HSE06": 0.0, "HSE06": 0.0, "methods_agree_on_the_sign": "too close to tell"}}, "r²SCAN+rVV10_stress": {"about": "The film's stress beyond its crystal's, as the mean of its two faces. It's positive where a face would shrink, and x is along the cell's first axis.", "excess_stress_N_per_m": {"xx": 0.82, "yy": 4.56, "xy": -5.12}}, "r²SCAN+rVV10_polarisation": {"the_crystal's_bound_charge_by_formal_charges": "0.91 e on each face of the cell (55 μC/cm²), positive on the bottom", "opposite_charge_of_the_moved_ions_e": 2}, "levels_eV": {"the_top's_vacuum_over_the_bottom's": {"r²SCAN+rVV10": 0.0, "r²SCAN": 0.0, "PBEsol": 0.0, "LDA": 0.0, "HSE06": 0.0}, "about_the_edges": "Against the vacuum beside each face. The film's own edges are its last filled and first empty levels, wherever in the film they lie.", "the_film's_own_edges": {"r²SCAN+rVV10": {"top": {"ionisation_energy": 7.34, "electron_affinity": 3.35}, "bottom": {"ionisation_energy": 7.34, "electron_affinity": 3.35}, "gap": 3.98}, "one-shot HSE06": {"top": {"ionisation_energy": 8.1, "electron_affinity": 2.92}, "bottom": {"ionisation_energy": 8.1, "electron_affinity": 2.92}, "gap": 5.18}, "HSE06": {"top": {"ionisation_energy": 8.04, "electron_affinity": 2.99}, "bottom": {"ionisation_energy": 8.04, "electron_affinity": 2.99}, "gap": 5.06}}}, "r²SCAN+rVV10_structure": {"about": "Coordinations are Hoppe's effective ones, with their weighted bond lengths. An anion's charge is Bader's, with its hydrogens'. A face's anions are those down to 1.2 Å under its outer layer of cations.", "space_group_within_0.05_A": "P-1", "its_cut_leaves_two_like_faces": false, "the_crystal": {"coordination": 6.8, "bond_A": 2.148, "bader_charge_e": 2.68, "anions": ["4 O on 3 cations at 2.12 Å, -1.33 e", "4 O on 4 cations at 2.19 Å, -1.35 e"]}, "layers_of_cations_from_the_top": {"coordination": [4.9, 6.3, 6.5, 6.5, 6.3, 4.9], "bond_A": [2.066, 2.128, 2.136, 2.136, 2.128, 2.066], "bader_charge_e": [2.6, 2.67, 2.67, 2.67, 2.67, 2.6]}, "spacings_between_them_A": [2.662, 2.652, 2.646, 2.652, 2.662], "their_changes_from_the_crystal's_percent": [4.7, 4.3, 4.1, 4.3, 4.7], "each_face's_anions_and_any_foreign_ones_inside": {"top": ["2 O on 2 cations at 2.04 Å, -1.28 e", "1 O on 3 cations at 2.06 Å, -1.29 e", "1 O on 4 cations at 2.25 Å, -1.38 e"], "bottom": ["2 O on 2 cations at 2.04 Å, -1.28 e", "1 O on 3 cations at 2.06 Å, -1.29 e", "1 O on 4 cations at 2.25 Å, -1.38 e"]}, "cell_A": [[5.062, 0.0, 0.0], [0.0, 5.273, 0.0], [0.0, 0.0, 29.3]], "fractional_positions": {"O": "0.2994 0.2911 0.7618; 0.8484 0.8041 0.7499; 0.7815 0.2964 0.7047; 0.3844 0.7475 0.6912; 0.3127 0.2318 0.6734; 0.9281 0.6758 0.6556; 0.8365 0.1789 0.6158; 0.4668 0.7452 0.5969; 0.3765 0.2594 0.5847; 0.0093 0.8245 0.5640; 0.9112 0.3254 0.5264; 0.5465 0.7568 0.5054; 0.4532 0.2428 0.4946; 0.0885 0.6742 0.4736; 0.9904 0.1752 0.4360; 0.6232 0.7402 0.4153; 0.5329 0.2545 0.4031; 0.1632 0.8207 0.3842; 0.0717 0.3238 0.3444; 0.6870 0.7679 0.3266; 0.6153 0.2523 0.3088; 0.2182 0.7033 0.2953; 0.1513 0.1957 0.2500; 0.7003 0.7086 0.2382", "Zr": "0.5383 0.0462 0.7304; 0.0757 0.5335 0.7226; 0.6003 0.4549 0.6417; 0.1585 0.9539 0.6297; 0.6780 0.0446 0.5517; 0.2419 0.5431 0.5386; 0.7578 0.4565 0.4614; 0.3217 0.9551 0.4483; 0.8412 0.0458 0.3703; 0.3994 0.5448 0.3583; 0.9240 0.4663 0.2774; 0.4614 0.9535 0.2695"}}, "notes_on_the_results": {"doubts": ["This film has left the phase that it was cut from, so its values are those of the lowest form that was found, and its energy for each area isn't that phase's surface energy. ", "The bare film leaves this phase, so the energy of the change from it includes that, and is only rough. "]}, "run_times": ["a crystal's r²SCAN+rVV10 relaxation in VASP, with steps from PET-MAD, 10 runs (12 to 24 atoms): 274 to 1,537 s each on 16 vCPUs (AMD EPYC, Intel Xeon).", "a search of the faces with the learned potential PET-MAD, 5 runs (36 atoms): 165 to 636 s each on 16 vCPUs (AMD EPYC, Intel Xeon).", "a film's r²SCAN+rVV10 relaxation in VASP, with steps from PET-MAD, 16 runs (36 atoms): 654 to 2,523 s each on 16 vCPUs (AMD EPYC, Intel Xeon).", "relaxations with the learned potential PET-MAD, 3 runs (36 atoms): 36 to 82 s each on 8 vCPUs (AMD EPYC, Intel Xeon).", "a film's single points in VASP, in r²SCAN+rVV10, r²SCAN, PBEsol and the LDA, with Bader's charges by critic2, 2 runs (36 atoms): 437 to 558 s each on 16 vCPUs (AMD EPYC, Intel Xeon).", "a film's one-shot HSE06 single point in VASP, after one in r²SCAN+rVV10, 2 runs (36 atoms): 363 to 393 s each on 16 vCPUs (AMD EPYC, Intel Xeon).", "a film's HSE06 single point in VASP, after one in r²SCAN+rVV10, 2 runs (36 atoms): 1,813 to 2,721 s each on 32 vCPUs (AMD EPYC).", "a crystal's single points in VASP, in r²SCAN+rVV10, r²SCAN, PBEsol and the LDA, with Bader's charges by critic2 (12 atoms): 222 s on 8 vCPUs (AMD EPYC).", "a crystal's one-shot HSE06 single point in VASP, after one in r²SCAN+rVV10, 3 runs (12 atoms): 152 to 197 s each on 8 vCPUs (AMD EPYC).", "a crystal's HSE06 single point in VASP, after one in r²SCAN+rVV10 (12 atoms): 718 s on 16 vCPUs (AMD EPYC).", "a crystal's single points in VASP, in r²SCAN+rVV10, r²SCAN, PBEsol and the LDA, with Bader's charges by critic2, 2 runs (12 atoms): 179 to 240 s each on 16 vCPUs (AMD EPYC).", "a crystal's HSE06 single point in VASP, after one in r²SCAN+rVV10, 2 runs (12 atoms): 1,148 to 1,197 s each on 32 vCPUs (AMD EPYC).", "a crystal's r²SCAN+rVV10 relaxation in VASP, with steps from PET-MAD, 2 runs (12 atoms): 330 to 446 s each on 8 vCPUs (Intel Xeon)."]}